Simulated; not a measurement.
{"formula": "Hg(AsF6)F", "space_group": "P2_1/c", "property": "band gap", "method": {"name": "HSE06, without phonons or spin–orbit coupling, but for the values that name the coupling", "program": "dft"}, "notes": ["The change that spin–orbit coupling makes to the gap is from HSE06 made self-consistent with it.", "HSE06's band edges weren't searched for again with the coupling, so its gap with that may really be narrower.", "Coordinates of k are in the reciprocal axes of the conventional cell."], "caution": "The crystal's structure or ground state is in some doubt; see the notes after the results.", "structure": {"cell": {"a": 7.121, "b": 9.446, "c": 7.824, "beta": 107.1}, "sites": [["Hg", "4e", 0.1972, 0.2503, 0.4087], ["As", "4e", 0.3232, 0.5691, 0.6989], ["F", "4e", 0.1521, -0.002, 0.3004], ["F", "4e", 0.1926, 0.7269, 0.6615], ["F", "4e", 0.1457, 0.1804, 0.6437], ["F", "4e", 0.1795, -0.0087, -0.0104], ["F", "4e", 0.4695, 0.6285, 0.9033], ["F", "4e", 0.4372, 0.0956, 0.2325], ["F", "4e", 0.4909, 0.6325, 0.5958]], "relaxed_in": "r²SCAN+rVV10", "starting_structure": "a measured one from the Crystallography Open Database"}, "values": {"band_gap_eV": 4.59, "gap_type": "indirect", "valence_top_at": "zone-boundary point k = (0.5, 0, 0)", "conduction_bottom_at": "Γ", "least_direct_gap_eV": 4.65, "least_direct_gap_at": "Γ", "band_gap_with_spin_orbit_eV": 4.42, "least_direct_gap_with_spin_orbit_eV": 4.49}, "ground_state": {"method": "r²SCAN+rVV10", "program": "dft", "energy_above_hull_meV_per_atom": 0, "band_gap_eV": 3.22, "band_gap_with_spin_orbit_eV": 3.03, "magnetic_order": "none"}, "notes_on_the_results": {"notes": ["The remaining notes are on the crystal's structure and ground state.", "Its volume ends 6% smaller than in the measured structure from which it began. The calculation leaves out thermal and zero-point expansion.", "The ground state's band edges weren't searched for again with spin–orbit coupling, so its gap with that may be too wide."], "on_the_method": {"known_error": "In our tests on ten ionic halides to which it gave 4 to 6 eV, HSE06 was 1.1 to 2.6 eV narrower than the measured band gap."}}, "run_times": {"this_property": ["HSE06 single point with band energies, 2 runs (36 atoms): 21 s (8 k-points, bands at 1 k-point) and 36 s (12 k-points, bands at 7 k-points) on 16 vCPUs.", "HSE06+SOC single point with band energies (36 atoms, 8 k-points, bands at 1 k-point): 1.9 min on 32 vCPUs (AMD EPYC).", "Together these used 77 vCPU-minutes."]}}